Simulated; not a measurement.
{"formula": "Li2ZnSiO4", "space_group": "Pmn2_1", "property": "surface energy and band edges", "of": {"face": "(1 2 0)", "termination": "Li, with O at 0.15 Å, Zn at 0.23 Å, half a plane of O at 0.45 Å and LiO at 1.23 Å beneath it as cut"}, "method": {"name": "r²SCAN on a slab, with HSE06 for the band edges that are marked so", "program": "dft", "known_error": "In our tests on ten faces, ionisation energies were on average 0.4 eV off in HSE06 and 0.8 in r²SCAN, and up to 1.1 and 1.7 too low (MgO), and seven faces' affinities 0.3 and 0.4 eV off on average, and up to 0.9 and 1.2; the surface energy is untested."}, "notes": ["The band edges are the crystal's own, and leave out the face's states in the gap.", "The cut isn't flat, but goes round some atoms.", "The cut breaks 12.2 Li–O (1.95 to 1.96 Å) and 3.0 Zn–O (1.97 Å) bonds per nm², for the two new faces together.", "The slab is bare and stoichiometric. A learned potential (PET-OMat) chose its cut and starting positions, from which r²SCAN relaxed it, with its middle held. A reconstruction may have been missed.", "The remaining notes are on the crystal's structure and ground state.", "The gap in r²SCAN is typically 20 to 30% too narrow, by our tests."], "structure": {"cell": {"a": 6.073, "b": 5.366, "c": 4.938}, "sites": [["Li", "4b", 0.2485, 0.1672, 0], ["Zn", "2a", 0, 0.3391, 0.4978], ["Si", "2a", 0, 0.6723, 0.9934], ["O", "2a", 0, 0.3826, 0.0996], ["O", "2a", 0, 0.6738, 0.6625], ["O", "4b", 0.22, 0.8187, 0.1031]], "relaxed_in": "r²SCAN", "starting_structure": "a calculated one from the Materials Cloud three-dimensional crystals database, as copied in the data set Massive Atomic Diversity", "slab": {"atoms": 128, "thickness_A": 19.6, "surface_cell": {"a": 4.94, "b": 13.28, "gamma": 90.0}}}, "values": {"surface_energy_J_per_m2": 0.79, "ionisation_energy_eV": 6.26, "electron_affinity_eV": 1.63, "ionisation_energy_hse06_eV": 7.11, "electron_affinity_hse06_eV": 1.23, "gap_at_face_eV": 4.39, "filled_surface_states_above_valence_top_eV": 0.24, "tensile_surface_stress_averaged_over_directions_N_per_m": -0.1, "outer_atoms_move_out_from_slab_middle_A": {"Li": -0.08}}, "ground_state": {"method": "r²SCAN", "program": "dft", "energy_above_hull_meV_per_atom": 0, "magnetic_order": "none"}, "run_times": {"this_property": ["The learned potential PET-OMat, first guess at the structure, which DFT may not use (16 atoms): 10 s on 4 vCPUs (AMD EPYC).", "The learned potential PET-OMat, screening and relaxations of candidate slabs, 3 runs (at most 128 atoms): from 1.8 min (1 face) to 9.2 min (13 faces) on 16 vCPUs (AMD EPYC), summing to 13 min.", "r²SCAN relaxation in a fixed cell, 6 runs (cell with vacuum): from 12 s (32 atoms, 12 k-points, 5 steps) to 64 s (128 atoms, 8 k-points, 6 steps) on 16 vCPUs (AMD EPYC), summing to 3.0 min.", "r²SCAN single point, 6 runs: from 23 s (16 atoms, 90 k-points) to 78 s (32 atoms, 20 k-points, cell with vacuum) on 4 vCPUs (Intel Xeon), summing to 4.7 min.", "r²SCAN single point, 6 runs (cell with vacuum): from 11 s (80 atoms, 3 k-points) to 57 s (128 atoms, 10 k-points) on 16 vCPUs, summing to 2.6 min.", "r²SCAN single point with band energies, 3 runs (cell with vacuum): from 32 s (48 atoms, 20 k-points, bands at 22 k-points) to 76 s (80 atoms, 15 k-points, bands at 22 k-points) on 16 vCPUs, summing to 3.0 min.", "r²SCAN single point with band energies, 2 runs (16 atoms, bands at 1 k-point): 19 s (36 k-points) and 20 s (54 k-points) on 4 vCPUs (Intel Xeon).", "HSE06 single point with band energies (16 atoms, 36 k-points, bands at 3 k-points): 14 s on 16 vCPUs (AMD EPYC).", "HSE06 single point, 3 runs (cell with vacuum): from 22 s (32 atoms, 6 k-points) to 70 s (80 atoms, 3 k-points) on 16 vCPUs (AMD EPYC), summing to 2.2 min.", "Together these used 6.8 vCPU-hours.", "These runs were for 3 cuts of its faces together."]}}